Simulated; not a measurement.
{"formula": "Ca2Ru3O8", "space_group": "C2/m", "property": "surface energy and band edges", "of": {"face": "(1 1 1)", "termination": "O, with RuO2 at 0.95 Å beneath it as cut"}, "method": {"name": "r²SCAN on a slab, with HSE06 for the band edges that are marked so", "program": "dft"}, "notes": ["The cut isn't flat, but goes round some atoms.", "The cut breaks 7.9 Ca–O (2.31 to 2.37 Å) and 7.9 Ru–O (1.98 to 2.08 Å) bonds per nm², for the two new faces together.", "The slab is bare and stoichiometric. A learned potential (PET-OMat) chose its cut and starting positions, from which r²SCAN relaxed it, with its middle held.", "The remaining notes are on the crystal's structure and ground state.", "r²SCAN can choose the wrong magnetic order, or give one to a crystal that really has none."], "caution": "Some of these results are doubtful; see the notes after them.", "values": {"surface_energy_J_per_m2": null, "ionisation_energy_eV": null, "electron_affinity_eV": null}, "structure": {"cell": {"a": 11.111, "b": 6.291, "c": 5.067, "beta": 110.21}, "sites": [["Ca", "4i", 0.2776, 0, 0.8402], ["Ru", "2a", 0, 0, 0], ["Ru", "4h", 0, 0.258, 0.5], ["O", "4i", 0.0982, 0, 0.4168], ["O", "4i", 0.4013, 0, 0.5588], ["O", "8j", 0.1086, 0.2183, 0.9]], "relaxed_in": "r²SCAN", "starting_structure": "a calculated one from the Alexandria database", "slab": {"atoms": 156, "thickness_A": 19.7, "surface_cell": {"a": 6.38, "b": 16.15, "gamma": 78.7}}}, "ground_state": {"method": "r²SCAN", "program": "dft", "energy_above_hull_meV_per_atom": 35, "magnetic_order": "antiferromagnetic"}, "notes_on_the_results": {"notes": ["The slab, or the cell that it's set against, may not have kept the crystal's state of spins and orbitals. So its figures are unreliable, and none is given as a value.", "The remaining notes are on the crystal's structure and ground state.", "Without a U, the gap in r²SCAN of a compound with moments on an open d shell can be several times too narrow.", "The ground state leaves out spin–orbit coupling, which is strong on Ru, and can change or remove the moments, and with them the order and any gap."], "on_the_method": {"known_error": "None applies, since it gives no value."}}, "run_times": {"this_property": ["The learned potential PET-OMat, first guess at the structure, which DFT may not use (26 atoms): 11 s on 4 vCPUs (AMD EPYC).", "The learned potential PET-OMat, screening and relaxations of candidate slabs, 6 runs: from 10 s (at most 96 atoms) to 11 min (at most 200 atoms, 9 faces) on 16 vCPUs (AMD EPYC), summing to 22 min.", "r²SCAN relaxation in a fixed cell, 7 runs (spin-polarised, cell with vacuum): from 2.0 min (52 atoms, 10 k-points, 9 steps) to 41 min (156 atoms, 8 k-points, 13 steps) on 16 vCPUs, summing to 66 min.", "r²SCAN single point, 12 runs (spin-polarised): from 36 s (26 atoms, 12 k-points, cell with vacuum) to 5.3 min (156 atoms, 10 k-points, cell with vacuum) on 16 vCPUs, summing to 26 min.", "r²SCAN single point with band energies, 5 runs (spin-polarised): from 16 s (26 atoms, 24 k-points, bands at 1 k-point) to 21 min (156 atoms, 10 k-points, bands at 17 k-points, cell with vacuum) on 16 vCPUs (Intel Xeon), summing to 34 min.", "HSE06 single point with band energies (26 atoms, 24 k-points, bands at 5 k-points, spin-polarised): 2.5 min on 16 vCPUs (Intel Xeon).", "HSE06 single point, unfinished (52 atoms, 8 k-points, spin-polarised, cell with vacuum): 10 h on 16 vCPUs (Intel Xeon).", "HSE06 single point, 2 runs (spin-polarised, cell with vacuum): 74 s (26 atoms, 12 k-points) and 24 min (104 atoms, 3 k-points) on 16 vCPUs.", "Together these used 207 vCPU-hours.", "These runs were for 3 cuts of its faces together."]}}